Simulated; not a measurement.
{"series": "cyclo[C(CH2CH3)(SiI2)CHCHCHCH]*, on the clean faces of conductors", "what_changes": "the face", "about": "These values are gathered from the members' own records, and the series may have further members that aren't given here. A pair of members is compared in the methods that have both. The methods disagree on it if two put it in opposite orders, each by more than any stated margin, and it's otherwise too close to tell if one is within that margin. Signs are counted likewise. A percentage is null where the mean size is within the margin. Agreement between methods doesn't show that they're right.", "quantities": [{"quantity": "the energy of 7 CH4(g) + SiH4(g) + 2 HI(g) → cyclo[C(CH2CH3)(SiI2)CHCHCHCH]* + 12.5 H2(g), in eV", "methods_and_checks": ["Plane-wave PAW DFT. rev-vdW-DF2 made the structures and vibrations, from starts that learned potentials proposed, and r²SCAN+rVV10, optB88-vdW and RPBE are single points on those structures. optB88-vdW is close kin to rev-vdW-DF2, so their agreement shows little, and RPBE has no dispersion, so it binds large fragments too weakly. A star marks what is adsorbed. Each fragment is alone in its cell on a clean face, where a film that grows is crowded and rough. Energies are electronic, with no zero-point energy unless they say so. Against 9 binding energies of H, O and small molecules on Ru, Rh and Ir, derived from measurements, the mean absolute error was 0.33 eV (29% of the mean size) in rev-vdW-DF2, 0.49 (43%) in r²SCAN+rVV10, 0.33 (29%) in optB88-vdW and 0.29 (25%) in RPBE. In rev-vdW-DF2, all of them were too strong. RPBE's error is mostly that of NH₃ and two alkanes, which it binds too weakly or not at all. In rev-vdW-DF2, 7 differences between them of over 0.2 eV (0.61 on average) were 25% off, and 100% had the right sign. So rev-vdW-DF2 missed our pass mark (0.2 eV and 25%, with differences under 50% off and 85% right in sign). Trends between faces are barely tested. No measured case had a halogen, a precursor or a large ligand, or was on Mo or a compound."], "members": [{"member": "CoSi₂(110)", "note": "In DFT 3 of its 5 starts didn't stay whole, and the lowest of those became cyclo[C(CH2CH3)(SiI)CHCHCHCH]* + I*, so this minimum may be a high and short-lived one, whose energy is no guide to how strongly the face binds it.", "rev-vdW-DF2": 3.34, "r²SCAN+rVV10": 3.84, "optB88-vdW": 3.41, "RPBE": 6.8}, {"member": "CoSi₂(111)", "note": "In DFT 2 of its 4 starts didn't stay whole, and the lowest of those became cyclo[C(CH2CH3)(SiI)CHCHCHCH]* + I*, so this minimum may be a high and short-lived one, whose energy is no guide to how strongly the face binds it.", "rev-vdW-DF2": 4.1, "r²SCAN+rVV10": 4.69, "optB88-vdW": 4.16, "RPBE": 7.36}, {"member": "CsCl-type RuSi(110)", "rev-vdW-DF2": 3.09, "r²SCAN+rVV10": 3.86, "optB88-vdW": 3.05, "RPBE": 6.33}, {"member": "IrSi(011)", "rev-vdW-DF2": 2.23, "r²SCAN+rVV10": 2.69, "optB88-vdW": 2.36, "RPBE": 5.95}, {"member": "NiSi(010)", "note": "In DFT 1 of its 4 starts didn't stay whole, and the lowest of those became cyclo[C(CH2CH3)(SiI)CHCHCHCH]* + I*, so this minimum may be a high and short-lived one, whose energy is no guide to how strongly the face binds it. ", "rev-vdW-DF2": 2.4, "r²SCAN+rVV10": 2.89, "optB88-vdW": 2.49, "RPBE": 5.94}, {"member": "NiSi(111)", "rev-vdW-DF2": 2.96, "r²SCAN+rVV10": 3.59, "optB88-vdW": 2.96, "RPBE": 6.41}, {"member": "NiSi₂(111)", "rev-vdW-DF2": 4.09, "r²SCAN+rVV10": 4.78, "optB88-vdW": 3.93, "RPBE": 7.25}, {"member": "δ-Ni₂Si(100)", "note": "In DFT 2 of its 3 starts didn't stay whole, and the lowest of those became cyclo[C(CH2CH3)(SiI)CHCHCHCH]* + I*, so this minimum may be a high and short-lived one, whose energy is no guide to how strongly the face binds it.", "rev-vdW-DF2": 2.29, "r²SCAN+rVV10": 2.87, "optB88-vdW": 2.34, "RPBE": 5.68}], "agreement": {"margin": 0.05, "all methods but RPBE": {"on_each_member's_sign": {"agree": 8, "disagree": 0}, "on_each_pair's_order": {"agree": 24, "disagree": 1, "too_close_to_tell": 3}}, "all methods": {"on_each_member's_sign": {"agree": 8, "disagree": 0}, "on_each_pair's_order": {"agree": 22, "disagree": 3, "too_close_to_tell": 3}}, "r²SCAN+rVV10 against rev-vdW-DF2": {"on_each_member's_sign": {"agree": 8, "disagree": 0}, "on_each_pair's_order": {"agree": 25, "disagree": 0, "too_close_to_tell": 3}, "mean_difference": 0.589, "mean_absolute_difference_as_percent_of_the_mean_size": 19.2, "mean_absolute_difference_in_changes_between_members_as_percent_of_their_mean_size": 14.3}, "optB88-vdW against rev-vdW-DF2": {"on_each_member's_sign": {"agree": 8, "disagree": 0}, "on_each_pair's_order": {"agree": 26, "disagree": 0, "too_close_to_tell": 2}, "mean_difference": 0.025, "mean_absolute_difference_as_percent_of_the_mean_size": 2.4, "mean_absolute_difference_in_changes_between_members_as_percent_of_their_mean_size": 11.6}, "RPBE against rev-vdW-DF2": {"on_each_member's_sign": {"agree": 8, "disagree": 0}, "on_each_pair's_order": {"agree": 24, "disagree": 2, "too_close_to_tell": 2}, "mean_difference": 3.4, "mean_absolute_difference_as_percent_of_the_mean_size": 111.1, "mean_absolute_difference_in_changes_between_members_as_percent_of_their_mean_size": 24.3}}}]}